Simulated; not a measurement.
{"formula": "CaGe2", "space_group": "P6_3mc", "property": "relaxed structure and formation energy", "method": {"name": "r²SCAN", "program": "dft", "known_error": "On alloys and other crystals with few anions or none in our tests, it missed measured formation enthalpies by 0.05 eV per atom and volumes by 1.5% on average."}, "notes": ["A learned potential took the relaxation's first steps, and DFT finished it. No distortion of lower symmetry was looked for, except any that an order of spins or orbitals brings, so the crystal may be unstable against one.", "The hull is built from a list of measured and predicted phases of these elements, in the same method. Most of those were relaxed by a learned potential and then loosely by DFT, which in a few left the potential's cell as it was.", "The states at the Fermi level are averaged over about 0.1 eV.", "A label such as Ge1 counts that element's sites, in the structure's order.", "The formation energy is relative to fcc Ca and diamond Ge."], "values": {"formation_energy_eV_per_atom": -0.556, "energy_above_hull_meV_per_atom": 0, "cohesive_energy_eV_per_atom": 3.84, "band_gap_eV": 0.0, "states_at_fermi_level_per_eV_per_atom": 0.09, "unenhanced_sommerfeld_coefficient_mJ_per_K2_per_mol_of_atoms": 0.22, "density_g_per_cm3": 4.38, "volume_Å3_per_atom": 23.45, "magnetic_order": "none", "dimensions_of_bonding": 3, "is_polar": true, "nearest_neighbours_Å": {"Ge–Ge": 2.54, "Ca–Ge": 2.99}, "neighbours": {"Ca": "7 Ge (3 at 2.99, 3 at 3.13 and 1 at 3.17 Å) [3 more Ge at 3.76 Å]", "Ge1": "3 Ge at 2.54 Å and 3 Ca at 3.13 Å", "Ge2": "3 Ge at 2.54 Å and 4 Ca (3 at 2.99 and 1 at 3.17 Å)"}, "lowest_mixture_of_other_formulas": [{"formula": "Ca3Ge4", "space_group": "P6_3/m", "share_of_atoms": 0.778, "formation_energy_eV_per_atom": -0.66, "structure_is_from": "the Materials Project"}, {"formula": "Ge", "share_of_atoms": 0.222}], "energy_above_that_mixture_meV_per_atom": -43}, "structure": {"cell": {"a": 4.001, "c": 10.148}, "sites": [["Ca", "2b", "1/3", "2/3", 0], ["Ge", "2a", 0, 0, 0.2077], ["Ge", "2b", "1/3", "2/3", 0.3124]], "relaxed_in": "r²SCAN", "before_relaxation": {"source": "a calculated one from the Materials Project", "space_group": "P6_3mc", "cell": {"a": 4.005, "c": 10.163}, "sites": [["Ca", "2b", "1/3", "2/3", 0], ["Ge", "2a", 0, 0, 0.208], ["Ge", "2b", "1/3", "2/3", 0.3123]]}}, "notes_on_the_results": {"notes": ["Another structure of this formula, one from the Materials Project in space group R-3m, lies 5 meV per atom below the crystal, which counts as a tie, and its volume is about 2% larger.", "The relaxed crystal is itself among the listed phases, one from the Materials Project, and the Materials Project or the COD lists a sample in its space group.", "No moments survive from a start with parallel spins.", "It has no gap, as the valence and conduction bands overlap, by at least 0.61 eV."]}, "run_times": {"relaxation_and_ground_state": ["The learned potential PET-MAD, first guess at the structure, which DFT may not use (6 atoms): 10 s on 4 vCPUs (Intel Xeon).", "r²SCAN single point, 4 runs (6 atoms): from 6 s (720 k-points) to 25 s (108 k-points, spin-polarised) on 4 vCPUs, summing to 50 s.", "r²SCAN relaxation (6 atoms, 324 k-points, 5 steps): 22 s on 4 vCPUs (AMD EPYC).", "r²SCAN single point with band energies, 3 runs (6 atoms, 400 k-points): from 7 s (bands at 14 k-points) to 15 s (bands at 138 k-points) on 4 vCPUs (AMD EPYC), summing to 30 s.", "r²SCAN single point with band energies (6 atoms, 400 k-points, bands at 412 k-points): 4 s on one H100 GPU.", "Together these used 7.5 vCPU-minutes and 4 s of an H100."]}}